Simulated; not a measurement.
{"formula": "Nd6WO12", "space_group": "R-3", "property": "band gap", "method": {"name": "HSE06, without phonons or spin–orbit coupling, but for the values that name the coupling", "program": "our DFT code"}, "notes": ["HSE06's band edges were sought on its k-mesh, at points where the ground state's bands lie at or near their edges, and where its own levels pointed to a narrower gap. So a place that symmetry doesn't fix is usually taken from those bands, and is only rough.", "Real 4f levels can lie within the gap, and absorb light below it.", "Coordinates of k are in the reciprocal axes of the conventional cell.", "The remaining notes are on the crystal's structure and ground state.", "Nd is calculated as trivalent, with its 4f electrons held in the core, so their moment and levels are left out. Its PAW file is pslibrary's, regenerated with an added f projector that was set by agreement with VASP.", "The ground state's values with spin–orbit coupling are our DFT code's without it, plus the changes that VASP finds in r²SCAN, since our DFT code can't add it with our PAW files that hold 4f electrons in the core."], "caution": "The crystal's structure or ground state is in some doubt; see the notes after the results.", "structure": {"cell": {"a": 10.142, "c": 9.729}, "sites": [["Nd", "18f", 0.0464, 0.2571, 0.6453], ["W", "3a", 0, 0, 0], ["O", "18f", 0.0368, 0.2259, 0.4031], ["O", "18f", 0.0396, 0.1777, 0.8918]], "relaxed_in": "r²SCAN", "starting_structure": "a calculated one from the Alexandria database"}, "values": {"band_gap_eV": 4.4, "gap_type": "indirect", "valence_top_at": "near k = (0.5, −0.42, 0.17)", "conduction_bottom_at": "near k = (0, 0, 1)", "least_direct_gap_eV": 4.46, "least_direct_gap_at": "near k = (0.51, 0.27, 0.02)", "band_gap_with_spin_orbit_eV": 4.28, "least_direct_gap_with_spin_orbit_eV": 4.33}, "ground_state": {"method": "r²SCAN", "program": "our DFT code", "energy_above_hull_meV_per_atom": 0, "band_gap_eV": 3.37, "band_gap_with_spin_orbit_eV": 3.25, "magnetic_order_without_4f_moments": "none"}, "notes_on_the_results": {"notes": ["The gap with spin–orbit coupling is HSE06's, less the 0.12 eV that the coupling takes from the gap in VASP's r²SCAN on this structure. That is only an estimate, and may be too wide, since VASP's band edges weren't searched for. The least direct gap with it is estimated in the same way. The coupling can't be added in our DFT code, since our PAW files with 4f electrons in the core are only scalar-relativistic.", "The remaining notes are on the crystal's structure and ground state.", "The ground state's band edges weren't searched for again with spin–orbit coupling, so its gap with that may be too wide."], "on_the_method": {"known_error": "In our tests on 35 oxides of early transition metals to which it gave over 4 eV, HSE06's gap was always wider than the measured one, mostly an edge of absorption, by 1.0 eV on average."}}, "run_times": {"this_property": ["Our DFT code, HSE06 single point with band energies (19 atoms, 3×3×3 k-mesh, bands at 5 k-points): 75 s on 16 vCPUs (AMD EPYC)."]}}